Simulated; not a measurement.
{"formula": "Cr5B6", "space_group": "Cmmm", "property": "a calculation that gave no result", "of": {"calculation": "magnetocrystalline anisotropy", "settings": {"functional": "r2SCAN", "self-consistent": false}}, "method": {"name": "magnetocrystalline anisotropy, for the crystal as relaxed in r²SCAN", "program": "dft"}, "notes": ["The remaining notes are on the crystal's structure and ground state.", "r²SCAN puts the magnetic metals Cr, Fe and Co too low in energy beside many of their compounds, so one that has been made can seem unstable, most of all where that element is among its competing phases.", "r²SCAN can give a metal moments that are too large, or that the real one lacks, and can choose the wrong order."], "caution": "The crystal's structure or ground state is in some doubt; see the notes after the results.", "structure": {"cell": {"a": 2.924, "b": 20.716, "c": 2.948}, "sites": [["Cr", "2a", 0, 0, 0], ["Cr", "4i", 0, 0.3839, 0], ["Cr", "4j", 0, 0.1956, 0.5], ["B", "4i", 0, 0.2745, 0], ["B", "4j", 0, 0.0874, 0.5], ["B", "4j", 0, 0.4588, 0.5]], "relaxed_in": "r²SCAN", "starting_structure": "a calculated one, made by putting other elements into a structure from the Materials Project or the Crystallography Open Database and relaxing it with the learned potential PET-OMat"}, "ground_state": {"method": "r²SCAN", "program": "dft", "energy_above_hull_meV_per_atom": 13, "magnetic_order": "antiferromagnetic"}, "notes_on_the_results": {"notes": ["The anisotropy is not settled, since the spins' response to spin–orbit coupling comes out unstable. An unstable response may be the method's fault, or the calculated collinear order may be no minimum.", "The remaining notes are on the crystal's structure and ground state.", "In its magnetic order, a distortion strains the crystal by up to 0.3%, which is averaged out in the structure that is given."]}, "run_times": {"this_calculation": ["r²SCAN single point with force-theorem magnetic anisotropy, stopped by an error, 3 runs (22 atoms, 273 k-points, spin-polarised): 97 s to 3.5 min each on 16 vCPUs (AMD EPYC), summing to 6.8 min."]}}